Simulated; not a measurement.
{"formula": "NpCCl", "space_group": "C2/m", "property": "electric field gradients and quadrupole couplings", "method": {"name": "r²SCAN+rVV10", "program": "dft", "known_error": "In our tests on 74 crystals, none a known magnet or with a U, 83 quadrupole couplings lay typically 10% from the measured ones, but small ones can be far off, and in four salts with nearly degenerate d orbitals Fe's Mössbauer splittings were mostly 1.6 to 3 times too large."}, "notes": ["The gradients are for atoms at rest. Vzz is the tensor's principal value of largest size. A coupling is the size of eQVzz/h, for the isotope's tabulated quadrupole moment Q (Stone, IAEA, INDC(NDS)-0833, 2021).", "Spin–orbit coupling is left out, which can move the gradients at and beside Np. In our tests it moved some heavy elements' by next to nothing, and Bi's in Bi₂Se₃ by over half.", "The gradients are those of the magnetic state, whose order, uneven filling of the orbitals or slight distortion can give a site a gradient or an asymmetry that the structure's symmetry forbids. Where it makes a site's atoms differ, the largest is given. An NQR line leaves out the hyperfine field of that order, which would split it.", "The remaining notes are on the crystal's structure and ground state.", "A partly filled 5f shell has several states in r²SCAN, and a calculation can end in one that is up to 0.1 eV per atom above the lowest, with another gap and another ranking of the magnetic orders.", "The ground state's moments on neptunium are the spins alone, without the orbital moments that spin–orbit coupling brings. The real moments on neptunium, and their order, may be quite different, or they may vanish.", "r²SCAN puts the filled 5f levels of neptunium too high and the empty ones too low, so the real gap may be much wider than r²SCAN's.", "With spin–orbit coupling a gap in r²SCAN+rVV10 is usually too narrow, so it needn't be nearer the real one than the gap without.", "r²SCAN+rVV10 can choose the wrong magnetic order, or give one to a crystal that really has none."], "caution": "The crystal's structure or ground state is in some doubt; see the notes after the results.", "values": {"sites": {"Np": {"Vzz_1e21_V_per_m2": null}, "C": {"Vzz_1e21_V_per_m2": -3.51, "asymmetry": 0.14}, "Cl": {"Vzz_1e21_V_per_m2": 1.16, "asymmetry": 0.61, "Vzz_axis": "at 52° to its shortest bond (to Np)", "isotope": "35Cl", "quadrupole_coupling_size_MHz": 2.28, "highest_NQR_line_MHz": 1.21}}}, "structure": {"cell": {"a": 7.268, "b": 3.701, "c": 9.187, "beta": 93.53}, "sites": [["Np", "4i", 0.1501, 0, 0.1551], ["C", "4i", 0.419, 0, 0.0331], ["Cl", "4i", 0.1651, 0, 0.6546]], "relaxed_in": "r²SCAN+rVV10", "starting_structure": "a calculated one from the Alexandria database"}, "ground_state": {"method": "r²SCAN+rVV10", "program": "dft", "energy_above_hull_meV_per_atom": 0, "magnetic_order": "antiferromagnetic", "kind_of_order_is_decided_in_this_method": false}, "notes_on_the_results": {"notes": ["In 10²¹ V/m², Vzz comes out as −17.8 (asymmetry 0.02) at Np. That isn't given as a value, since the f shell may be partly filled, and this calculation can't be relied on for which of its orbitals are filled.", "By Löwdin's projections, Cl's p orbital along the axis of Vzz holds 1.77 electrons, and the two across it 1.78 each on average. These counts move charge from anions to cations, so they compare only between sites with like neighbours, and to about 0.03 electron. In our tests an imbalance of under 0.2 electron followed the gradient poorly.", "The remaining notes are on the crystal's structure and ground state.", "Its orders lie further apart than couplings of spins could put them, mostly by their fillings of the 5f orbitals, so the order is in doubt."]}, "run_times": {"this_property": ["r²SCAN+rVV10 single point with electric field gradients (12 atoms, 160 k-points, spin-polarised): 32 s on 16 vCPUs (AMD EPYC).", "r²SCAN+rVV10 single point (12 atoms, 160 k-points, spin-polarised): 98 s on 16 vCPUs (Intel Xeon).", "Together these used 35 vCPU-minutes."]}}